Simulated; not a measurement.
{"formula": "Sr2MgPd2", "space_group": "C2/m", "property": "relaxed structure and formation energy", "method": {"name": "r²SCAN", "program": "dft", "known_error": "On alloys and other crystals with few anions or none in our tests, it missed measured formation enthalpies by 0.05 eV per atom and volumes by 1.5% on average. Its competing phases and elements may have used any of our builds. Put on one zero, their energies agreed within 0.13 meV per atom in nine of ten, but about one magnetic run in fifty ended in another state."}, "notes": ["A learned potential took the relaxation's first steps, and DFT finished it. No distortion of lower symmetry was looked for, except any that an order of spins or orbitals brings, so the crystal may be unstable against one.", "The hull is built from a list of measured and predicted phases of these elements, in the same method. Most of those were relaxed by a learned potential and then loosely by DFT, which in a few left the potential's cell as it was.", "In our tests the cohesive energies of 22 transition metals missed by 0.4 eV per atom on average, and a compound carries its elements' errors in proportion.", "The states at the Fermi level are averaged over about 0.1 eV.", "A label such as Sr1 counts that element's sites, in the structure's order.", "The formation energy is relative to fcc Sr (ferromagnetic in r²SCAN, unlike the real metal; the moments lower that metal by about 8 meV per Sr atom), hcp Mg and fcc Pd (ferromagnetic in r²SCAN, unlike the real metal; the moments lower that metal by about 10 meV per Pd atom)."], "structure": {"cell": {"a": 12.448, "b": 4.361, "c": 11.193, "beta": 120.14}, "sites": [["Sr", "4i", 0.0156, 0, 0.1807], ["Sr", "4i", 0.1755, 0, 0.6067], ["Mg", "4i", 0.2797, 0, 0.1176], ["Pd", "4i", 0.3696, 0, 0.9396], ["Pd", "4i", 0.4978, 0, 0.622]], "relaxed_in": "r²SCAN", "before_relaxation": {"source": "a calculated one from the Alexandria database", "space_group": "C2/m", "cell": {"a": 12.404, "b": 4.415, "c": 11.243, "beta": 120.03}, "sites": [["Sr", "4i", 0.0147, 0, 0.1794], ["Sr", "4i", 0.1766, 0, 0.6062], ["Mg", "4i", 0.2806, 0, 0.1195], ["Pd", "4i", 0.3679, 0, 0.938], ["Pd", "4i", 0.4956, 0, 0.6221]]}}, "values": {"formation_energy_eV_per_atom": -0.564, "energy_above_hull_meV_per_atom": 10, "cohesive_energy_eV_per_atom": 3.26, "band_gap_eV": 0.0, "states_at_fermi_level_per_eV_per_atom": 0.43, "unenhanced_sommerfeld_coefficient_mJ_per_K2_per_mol_of_atoms": 1.01, "density_g_per_cm3": 5.21, "volume_Å3_per_atom": 26.27, "magnetic_order": "none", "dimensions_of_bonding": 3, "is_polar": false, "nearest_neighbours_Å": {"Mg–Pd": 2.72, "Pd–Pd": 2.76, "Sr–Pd": 3.17}, "neighbours": {"Sr1": "6 Pd (2 at 3.17, 2 at 3.23 and 2 at 3.25 Å), 4 Mg (2 at 3.43, 1 at 3.51 and 1 at 3.69 Å) and 3 Sr (1 at 3.86 and 2 at 4.00 Å)", "Sr2": "6 Pd (5 at 3.17 to 3.27 and 1 at 3.93 Å), 2 Mg at 3.59 Å and 3 Sr (1 at 3.78 and 2 at 4.00 Å)", "Mg": "4 Pd (2 at 2.72, 1 at 2.73 and 1 at 2.84 Å), 2 Mg at 3.21 Å and 6 Sr at 3.43 to 3.69 Å", "Pd1": "3 Mg (2 at 2.72 and 1 at 2.73 Å), 1 Pd at 2.82 Å and 5 Sr (2 at 3.23, 2 at 3.25 and 1 at 3.27 Å)", "Pd2": "1 Pd at 2.76 Å, 1 Mg at 2.84 Å and 7 Sr (4 at 3.17, 2 at 3.23 and 1 at 3.93 Å)"}, "lowest_mixture_of_other_formulas": [{"formula": "Sr3Pd2", "space_group": "R-3", "share_of_atoms": 0.5, "formation_energy_eV_per_atom": -0.538, "structure_is_by_analogy": true}, {"formula": "SrMgPd", "space_group": "Pnma", "share_of_atoms": 0.3, "formation_energy_eV_per_atom": -0.537, "structure_is_by_analogy": true}, {"formula": "MgPd", "space_group": "Pm-3m", "share_of_atoms": 0.2, "formation_energy_eV_per_atom": -0.717, "structure_is_from": "the Materials Project"}], "energy_above_that_mixture_meV_per_atom": 10}, "notes_on_the_results": {"notes": ["Another structure of this formula, one built by analogy with a form of Ca₂MgPd₂, in space group Immm, lies 6 meV per atom below the crystal. That structure has a formation energy of −0.570 eV per atom and 25.6 Å³ per atom, and is listed with 5 atoms in its primitive cell. On its own mesh of k-points, that structure's gap is zero in r²SCAN.", "No lower state came from starting with parallel spins."]}, "run_times": {"relaxation_and_ground_state": ["The learned potential PET-MAD, first guess at the structure, which DFT may not use (10 atoms): 16 s on 4 vCPUs (AMD EPYC).", "r²SCAN single point, 2 runs (10 atoms): 17 s (144 k-points, light settings) and 22 s (40 k-points, spin-polarised) on 4 vCPUs (Intel Xeon).", "r²SCAN single point, 3 runs (10 atoms): from 12 s (144 k-points, spin-polarised, light settings) to 16 s (400 k-points) on 16 vCPUs (Intel Xeon), summing to 42 s.", "r²SCAN relaxation (10 atoms, 160 k-points, 4 steps): 12 s on 16 vCPUs (AMD EPYC).", "r²SCAN single point with band energies (10 atoms, 200 k-points, bands at 252 k-points): 15 s on 16 vCPUs (AMD EPYC).", "Together these used 22 vCPU-minutes."]}}